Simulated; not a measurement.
{"formula": "Y6MgSe8", "space_group": "Fm-3m", "property": "Bader charges", "method": {"name": "r²SCAN+rVV10, with Bader's analysis of the density", "program": "our DFT code", "known_error": "In our tests on over 100 crystals, our DFT code's and VASP's mean charges of an element differed by 0.01 e in the median, and by about 0.3 e at most, in perchlorates, where our DFT code's match a calculation with all the electrons."}, "notes": ["Sites are numbered by element in the order of the structure's list, and are given only where an element's atoms differ by 0.05 e or more.", "A Bader charge is not an oxidation state: in a salt it's usually smaller, and in an alloy it also counts how the atoms share the space.", "Our own script averages the atoms' charges, and gives any maximum of the density on a bond between two like atoms of a non-metal or metalloid to those atoms.", "Electrons between the atoms, as in an electride, count as an atom's unless the density has a maximum there."], "values": {"mean_charges_e": {"Y": 1.78, "Mg": 1.69, "Se": -1.55}, "charges_of_unlike_sites_e": {"Se1": -1.66, "Se2": -1.51}, "mean_basin_volumes_Å3": {"Y": 15.7, "Mg": 6.2, "Se": 33.8}}, "structure": {"cell": {"a": 11.412}, "sites": [["Y", "24d", 0, 0.25, 0.25], ["Mg", "4a", 0, 0, 0], ["Se", "8c", 0.25, 0.25, 0.25], ["Se", "24e", 0.2436, 0, 0]], "relaxed_in": "r²SCAN+rVV10", "starting_structure": "a calculated one from the Alexandria database"}, "ground_state": {"method": "r²SCAN+rVV10", "program": "our DFT code", "energy_above_hull_meV_per_atom": 15, "magnetic_order": "none"}, "run_times": {"this_property": ["Our DFT code, r²SCAN+rVV10 single point with Bader charges (15 atoms, 6×6×6 k-mesh): 31 s on 4 vCPUs (AMD EPYC)."]}}